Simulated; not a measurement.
{"formula": "AgBiSCl2", "space_group": "Cmcm", "property": "point defect", "of": {"defect": "Cl vacancy"}, "method": {"name": "HSE06 supercell at one k-point, with the atoms held where r²SCAN left them after a search in PBEsol, and corrected for its size", "program": "VASP 6.6.1, with our DFT code for the band gap and the permittivities, and pydefect 0.10.1 for the correction", "known_error": "Seven anion vacancies' levels were 0.5 eV from measured ones on average."}, "notes": ["Charges from +1 to −1 were calculated, in a supercell of 50 atoms whose images lie 11.3 Å apart. There, at one mean-value k-point, away from Γ, VASP relaxed seven defect structures with PBEsol, and then, with r²SCAN, the best at each charge that the defect held. A relaxation stops, often at its first step in the second functional, once it is predicted to gain under 4 meV more in the first or 8 meV in the second, and that gain is counted. One that runs out of steps may have up to 50 meV left. The size correction (after Kumagai and Oba) uses a static permittivity taken as 14 to 166 by axis. In our DFT code's perturbation theory with r²SCAN a polar vibration is too near zero in frequency to fix the permittivity, and that vibration is taken as real and very soft.", "The remaining notes are on the crystal's structure and ground state.", "r²SCAN puts Cu's and Ag's filled d levels too high, so such a compound's gap is typically 1 to 2 eV too narrow, and can close.", "With spin–orbit coupling a gap in r²SCAN is usually too narrow, so it needn't be nearer the real one than the gap without."], "caution": "Some of these results are doubtful; see the notes after them.", "structure": {"cell": {"a": 4.022, "b": 13.846, "c": 8.741}, "sites": [["Ag", "4a", 0, 0, 0], ["Bi", "4c", 0, 0.2911, 0.25], ["S", "4c", 0, 0.9186, 0.25], ["Cl", "8f", 0, 0.3427, 0.5614]], "relaxed_in": "r²SCAN", "starting_structure": "a measured one from the Crystallography Open Database"}, "values": {"host_band_gap_eV": 1.96, "stable_charges": [1, -1], "further_charges_may_be_stable": true, "transition_levels": [{"charges": "+1/-1", "above_valence_band_eV": 1.77, "below_conduction_band_eV": 0.19}]}, "ground_state": {"method": "r²SCAN", "program": "our DFT code", "energy_above_hull_meV_per_atom": 0, "magnetic_order": "none"}, "notes_on_the_results": {"notes": ["VASP then ran HSE06 on four of the defect's structures and on the perfect cell, with the atoms held. Those are the states that were stable in r²SCAN or might become so, and the hybrid hasn't tested any other charge. The valence-band top is the perfect cell's highest level, moved by r²SCAN's step from its k-point to the true top, and the gap of 2.0 eV is HSE06's by our DFT code. These values leave out spin–orbit coupling, which narrows the ground state's gap by 0.39 eV.", "As the Fermi level rises through the gap, the defect's charge goes from +1 to −1. (+1/−1) lies 1.77 eV above the valence-band top and 0.19 eV below the conduction-band bottom. It takes more than one electron at once (negative U), and there the charge 0 lies 0.18 eV higher by a hydrogen-like estimate.", "Counting from the valence-band top, the study from r²SCAN's energies, in the same gap, has (+1/−1) at 1.66 eV.", "At a charge of +1, its 3 nearest Bi (at first 2.81 to 3.19 Å away) move by up to 0.3 Å outwards, its 2 nearest Ag (at first 3.01 Å away) move about 0.05 Å outwards, and its nearest Cl (at first 3.30 Å away) moves about 0.85 Å inwards. At a charge of −1, its 3 nearest Bi (at first 2.81 to 3.19 Å away) move by up to 0.1 Å outwards and 0.8 Å inwards, its 2 nearest Ag (at first 3.01 Å away) move about 0.85 Å inwards, and its nearest Cl (at first 3.30 Å away) moves about 0.15 Å inwards.", "The study in r²SCAN has these doubts, which the hybrid hasn't tested. With the Fermi level at the conduction-band bottom, S on Cl's site and a distant vacancy of S together cost 0.6 eV less, so there this vacancy may turn into such a pair."]}, "run_times": {"this_property": ["Our DFT code, r²SCAN single point, 2 runs (10 atoms): 8 s (40 k-points) and 18 s (162 k-points) on 4 vCPUs (AMD EPYC).", "Our DFT code, HSE06 single point with band energies (10 atoms, 81 k-points, bands at 2 k-points): 68 s on 16 vCPUs (AMD EPYC).", "Our DFT code, r²SCAN single point with band energies (10 atoms, 96 k-points, bands at 4 k-points): 12 s on 4 vCPUs (Intel Xeon).", "Our DFT code, r²SCAN DFPT Γ-point phonons, permittivity and Born charges with their ground state (10 atoms, 120 k-points, further k-points of its own for the field's response): 61 s on 16 vCPUs (AMD EPYC).", "Our DFT code, r²SCAN DFPT Γ-point phonons with their ground state (10 atoms, 400 k-points): 73 s on 16 vCPUs (AMD EPYC).", "pydefect, finite-size charge corrections, 16 runs: 2 to 4 s each on 4 vCPUs (AMD EPYC), summing to 42 s.", "Its runs, timed or not, include those on the perfect crystal, and the semilocal search for the defect's structures."]}}